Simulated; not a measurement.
{"formula": "In2(C2O4)(SeO3)2·4H2O", "space_group": "P-1", "property": "band gap", "method": {"name": "HSE06, without phonons or spin–orbit coupling, but for the values that name the coupling", "program": "dft"}, "notes": ["HSE06's band edges were sought on its k-mesh, at points where the ground state's bands lie at or near their edges, and where its own levels pointed to a narrower gap. So a place that symmetry doesn't fix is usually taken from those bands, and is only rough.", "Coordinates of k are in the reciprocal axes of the conventional cell."], "values": {"band_gap_eV": 5.08, "gap_type": "indirect", "valence_top_at": "zone-boundary point k = (0, 0.5, −0.5)", "conduction_bottom_at": "zone-boundary point k = (0.5, 0, 0)", "least_direct_gap_eV": 5.32, "least_direct_gap_at": "near k = (0.17, −0.48, 0.3)", "band_gap_with_spin_orbit_eV": 5.08}, "structure": {"cell": {"a": 5.192, "b": 6.742, "c": 9.393, "alpha": 102.73, "beta": 102.87, "gamma": 105.68}, "sites": [["In", "2i", 0.1153, 0.0386, 0.3283], ["H", "2i", 0.1303, 0.6825, 0.7639], ["H", "2i", 0.1127, 0.4807, 0.908], ["H", "2i", 0.1969, 0.7042, 0.6075], ["H", "2i", 0.3808, 0.6902, 0.9914], ["C", "2i", 0.1476, 0.0824, 0.0182], ["Se", "2i", 0.4629, 0.6618, 0.3556], ["O", "2i", 0.0504, 0.6983, 0.6612], ["O", "2i", 0.1868, 0.6356, 0.9269], ["O", "2i", 0.2193, 0.1333, 0.9078], ["O", "2i", 0.2141, 0.1398, 0.5934], ["O", "2i", 0.2332, 0.7638, 0.2671], ["O", "2i", 0.2971, 0.1545, 0.1546], ["O", "2i", 0.4586, 0.7252, 0.5411]], "relaxed_in": "r²SCAN+rVV10", "starting_structure": "a calculated one from the Materials Project"}, "ground_state": {"method": "r²SCAN+rVV10", "program": "dft", "energy_above_hull_meV_per_atom": 37, "band_gap_eV": 3.93, "magnetic_order": "none"}, "notes_on_the_results": {"notes": ["Spin–orbit coupling doesn't change the gap in r²SCAN on this structure, and so is taken not to change HSE06's."], "on_the_method": {"known_error": "In our tests on crystals other than halides to which it gave 4 to 6 eV, HSE06 missed 14 measured band gaps by 0.4 eV on average, nearly always too narrow, and 28 edges of absorption by as much, either way."}}, "run_times": {"this_property": ["HSE06 single point with band energies (28 atoms, 24 k-points, bands at 6 k-points): 31 s on 16 vCPUs (AMD EPYC).", "r²SCAN single point, 2 runs (28 atoms): 7 s (40 k-points) and 14 s (140 k-points) on 16 vCPUs (AMD EPYC).", "r²SCAN single point with band energies, 2 runs (28 atoms, 40 k-points): 9 s (bands at 38 k-points) and 11 s (bands at 102 k-points) on 16 vCPUs (AMD EPYC).", "r²SCAN+SOC single point with band energies (28 atoms, 40 k-points, with a search for the band edges over many further k-points): 26 s on 16 vCPUs (AMD EPYC).", "Together these used 26 vCPU-minutes.", "Of these, the runs added for a study of the band edges with spin–orbit coupling (methods run: r²SCAN, r²SCAN+SOC) used 18 vCPU-minutes.", "A calculation may also rest on runs that weren't added for it."]}}